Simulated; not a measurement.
{"formula": "AgF2", "space_group": "Pbca", "property": "magnetic ordering temperature, exchange couplings and magnons", "method": {"name": "r²SCAN fit to collinear orders' energies, with a classical Monte Carlo", "program": "The DFT code and UppASD 6.0.2", "known_error": "On insulators in our tests, it came within a quarter of the measured ordering temperature for 8 of 17, and was mostly too high."}, "notes": ["The couplings are from the energies of collinear orders, with the relaxed crystal held. 22 runs were made, in cells of up to 24 atoms. The k-meshes have 54 to 120 points.", "The Curie–Weiss temperature is much rougher than an ordering temperature, and can have the wrong sign where couplings compete.", "With the same couplings, quantum spins S would have mean-field and Curie–Weiss temperatures (S + 1)/S times as large as these classical ones.", "The remaining notes are on the crystal's structure and ground state.", "r²SCAN can choose the wrong magnetic order, or give one to a crystal that really has none."], "caution": "Some of these results are doubtful; see the notes after them.", "structure": {"cell": {"a": 5.145, "b": 5.622, "c": 5.782}, "sites": [["Ag", "4a", 0, 0, 0], ["F", "8c", 0.1872, 0.1978, 0.37]], "relaxed_in": "r²SCAN", "starting_structure": "a measured one from the Crystallography Open Database"}, "values": {"neel_temperature_K": null}, "measured": ["The measured magnetic order is antiferromagnetic, at low temperature (quoted by Jezierski et al., arXiv:2402.17399, 2024).", "The measured Néel temperature is 163 K, from the magnetic susceptibility, on traces in a powder of AgCoF₅ (Jezierski et al., arXiv:2402.17399, 2024).", "A real order can be non-collinear, or repeat over a longer distance than any of the few arrangements that are calculated."], "ground_state": {"method": "r²SCAN", "program": "dft", "energy_above_hull_meV_per_atom": 0, "magnetic_order": "antiferromagnetic"}, "notes_on_the_results": {"notes": ["This fit gave KCuF₃ five times its measured temperature, so with spins on Ag none of the figures below is given as a value.", "They are fitted to E = −Σ J e·e over pairs of unit vectors, so a positive J favours parallel spins. There are 11 couplings, out to 7.7 Å, which take in those of longer bonds. Of the couplings, 3 are too small to tell from none, and taken as none. The fit has no separate term for 4 bonds within that reach. The fit misses the energies by 0.32 meV per spin, where those energies span 75 meV per spin. The spins are Ag 0.8 μB, by the orders' net moments.", "The chief couplings in meV, each with the first atom's number of such neighbours and how their spins lie: Ag–Ag −17.4 (4 at 3.81 Å, opposed), +0.7 (4 at 3.87 Å, opposed), +1.1 (4 at 4.03 Å, parallel), +0.6 (2 at 5.15 Å, parallel), +0.7 (2 at 5.62 Å, parallel), −0.31 (4 at 6.83 Å, opposed), −3.4 (2 at 7.62 Å, parallel), −0.41 (2 at 7.74 Å, parallel).", "All of one atom's couplings add up to: Ag +67.5 meV. In such a sum each counts as positive where it favours this order. In the model, parallel spins lie 68 meV per spin above this order, with the structure held.", "This order isn't quite stable in the model, but cooling it in UppASD finds nothing that is lower by a thousandth of its energy.", "In a classical Monte Carlo (UppASD) it orders at 128 K, against 261 K in mean field. Its layers or chains are hardly coupled, or their couplings cancel, and a lone layer or chain of such spins never quite orders. So the Monte Carlo's figure is only an estimate: the temperature at which the order spreads across the finite sample that was simulated, or across one of its layers. Whether and where the real crystal orders would depend on its anisotropy and on quantum fluctuations, which are left out. The Curie–Weiss temperature is −264 K.", "Magnons, by UppASD's linear spin-wave theory without anisotropy: their band is 194 meV wide, and long waves travel at 67 km/s in the fastest direction. The long waves' speed in the slowest direction couldn't be settled.", "The remaining notes are on the crystal's structure and ground state.", "Without a U, the gap in r²SCAN of a compound with moments on an open d shell can be several times too narrow."]}, "run_times": {"this_property": ["r²SCAN single point, 4 runs (12 atoms, 120 k-points, spin-polarised): 30 to 60 s each on 4 vCPUs, summing to 3.0 min.", "r²SCAN single point, 18 runs (24 atoms, spin-polarised): from 17 s to 71 s (both of those: 60 k-points) on 16 vCPUs, summing to 12 min.", "UppASD, classical Heisenberg Monte Carlo temperature scan with the model's ground state and spin waves (4 spins and 48 couplings per cell, supercells of some thousands of spins): 31 s on 16 vCPUs (Intel Xeon).", "Together these used 3.4 vCPU-hours."]}}